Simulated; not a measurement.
{"property": "how strain changes a point defect's energies", "host": "fcc Al", "formula": "Al", "defect": "Mo on a site of Al", "symbol": "Mo_Al", "method": "Plane-wave PAW DFT, in a supercell of 108 sites with 8×8×8 k-points, Methfessel–Paxton smearing of 0.2 eV and the defect's own symmetry, at 0 K and without vibrations, dispersion or spin–orbit coupling. It started on that site and was rattled and relaxed, and no other site was searched. PBEsol relaxed the atoms to 0.005 eV/Å without strain, and to 0.01 at each strain of the series. r²SCAN and RPBE each moved the atoms again, without strain. Each method has its own lattice and elastic constants, and its cutoff's middle is 390 eV in PBEsol, 450 eV in r²SCAN and 390 eV in RPBE. Each relaxed cell was searched for lower electronic states of that symmetry. A strained one starts from the unstrained structure and magnetic order, so another form may come lower under strain. Dipoles come from the stress less the perfect supercell's, averaged over the defect's own symmetry.", "known_error": "On about 4×4×4 k-points the main method (PBEsol, or RPBE in Fe, Co and Ni) missed 63 measured volumes of solutes and vacancies in elemental metals by just over 25% of their mean size on average, with every clear sign right, which narrowly fails a mark that was set beforehand. It was worst in iron and for both vacancies that were checked, whose contractions came out about twice the measured ones. No compound was checked. The series' departures from straight lines depend on the k-mesh, and are unsure.", "definitions": "Strain and stress are positive in tension. The conventional cell's a lies along x and its b in the plane of x and y, and tensors are listed as xx, yy, zz, yz, xz and xy. The elastic dipole is minus the formation energy's slope in the strain, with the atoms' chemical potentials fixed. The relaxation volume is that energy's slope in the pressure, where 1 Å³ is 6.24 meV/GPa. It's the crystal's change of volume at a fixed number of sites. An atom's listed neighbours are only its nearest, and may leave out bonds that are over about a tenth longer. Under biaxial strain the crystal is a film on the named plane with a free face, and under uniaxial stress a bar along the named direction with free sides, both by linear elasticity.", "notes": [], "host_crystal": {"space_group": "Fm-3m", "a_b_c_Å": {"PBEsol": [4.015, 4.015, 4.015], "r²SCAN": [3.994, 3.994, 3.994], "RPBE": [4.065, 4.065, 4.065]}, "volume_per_atom_Å3": {"PBEsol": 16.18, "r²SCAN": 15.93, "RPBE": 16.8}, "bulk_modulus_GPa": {"PBEsol": 82, "r²SCAN": 92, "RPBE": 76}, "elastic_constants_in_PBEsol_GPa": {"C11": 118, "C12": 64, "C44": 36}}, "structure_in_PBEsol": {"point_group_within_0.04_Å": "m-3m", "in_words": "One Mo has 12 Al at 2.77 Å, and lies on a site of Al, which in the perfect crystal has 12 neighbours at a mean 2.84 Å.", "nearest_atoms_Å": ["Mo 0.00 0.00 0.00", "Al 1.96 1.96 0.00", "Al 1.96 0.00 1.96", "Al 1.96 0.00 -1.96", "Al -1.96 1.96 0.00", "Al -1.96 -1.96 0.00", "Al 0.00 -1.96 -1.96", "Al -1.96 0.00 1.96", "Al 0.00 1.96 1.96", "Al 0.00 -1.96 1.96", "Al 1.96 -1.96 0.00", "Al -1.96 0.00 -1.96", "Al 0.00 1.96 -1.96"]}, "Bader_charges_and_volumes_in_PBEsol": "Mo -1.57 e and 23.7 Å³", "elastic_dipole_eV": {"PBEsol": [-2.6, -2.6, -2.6, 0.0, 0.0, 0.0], "r²SCAN": [-1.6, -1.6, -1.6, 0.0, 0.0, 0.0], "RPBE": [-2.5, -2.5, -2.5, 0.0, 0.0, 0.0]}, "relaxation_volume_Å3": {"PBEsol": -5.1, "r²SCAN": -2.8, "RPBE": -5.3}, "slopes_of_the_formation_energy": {"meV_per_%_of_biaxial_strain": {"(1 1 1)": {"PBEsol": 29, "r²SCAN": 19, "RPBE": 27}}, "meV_per_%_of_strain_under_uniaxial_stress": {"[1 0 0]": {"PBEsol": 8, "r²SCAN": 6, "RPBE": 7}}}, "agreement_of_the_methods": "Each of the defect's volumes and slopes has 3 methods. Of the 2 that aren't close to zero, they agree on every sign, and their range is a median 40% of the largest size.", "series_in_PBEsol": {"hydrostatic_pressure": {"volume_change_%": [-1.5, 0.0, 1.5], "pressure_GPa": [1.28, 0.0, -1.19], "defect": {"change_in_formation_energy_meV": [-38, 0, 40], "mean_distance_from_Mo_to_its_12_nearest_Al_Å": [2.765, 2.774, 2.784]}}, "biaxial_strain_on_(1 1 1)": {"strain_%": [-2.0, -1.0, 0.0, 1.0, 2.0], "stress_GPa": [-3.16, -1.48, 0.0, 1.28, 2.36], "volume_change_per_unit_strain": 1.12, "defect": {"change_in_formation_energy_meV": [-59, -28, 0, 35, 69], "mean_distance_from_Mo_to_its_12_nearest_Al_Å": [2.757, 2.768, 2.774, 2.781, 2.788]}}, "uniaxial_stress_along_[1 0 0]": {"strain_%": [-1.0, 0.0, 1.0], "stress_GPa": [-0.74, 0.0, 0.73], "volume_change_per_unit_strain": 0.3, "defect": {"change_in_formation_energy_meV": [-8, 0, 10], "mean_distance_from_Mo_to_its_12_nearest_Al_Å": [2.773, 2.774, 2.777]}}}, "run_times": ["PBEsol relaxation, in the DFT code (108 atoms): 17 s on 16 vCPUs (AMD EPYC).", "PBEsol relaxation and search for lower states of the perfect supercell, in the DFT code (108 atoms): 41 s on 16 vCPUs (AMD EPYC).", "PBEsol relaxation and search for lower states, in the DFT code (108 atoms): 95 s on 16 vCPUs (AMD EPYC).", "PBEsol relaxations and searches for lower states under strain of the perfect supercell, in the DFT code, 3 runs (108 atoms): 75 to 304 s each on 16 vCPUs (AMD EPYC).", "PBEsol relaxations and searches for lower states under strain, in the DFT code, 3 runs (108 atoms): 333 to 860 s each on 16 vCPUs (AMD EPYC, Intel Xeon).", "r²SCAN relaxation and search for lower states of the perfect supercell, in the DFT code (108 atoms): 57 s on 16 vCPUs (AMD EPYC).", "r²SCAN relaxation and search for lower states, in the DFT code (108 atoms): 709 s on 16 vCPUs (Intel Xeon).", "RPBE relaxation and search for lower states of the perfect supercell, in the DFT code (108 atoms): 39 s on 16 vCPUs (AMD EPYC).", "RPBE relaxation and search for lower states, in the DFT code (108 atoms): 101 s on 16 vCPUs (AMD EPYC)."]}